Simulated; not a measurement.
{"formula": "LiYF4", "space_group": "I4_1/a", "property": "an insulator's optical gap, which is its quasiparticle gap less the exciton's binding", "method": {"name": "G₀W₀ with the Bethe–Salpeter equation, starting from the crystal as relaxed in r²SCAN", "program": "dft", "as_run": ["Optical gap by G₀W₀ and the Bethe–Salpeter equation, in the DFT code, from r²SCAN's states on its structure from r²SCAN. Spin–orbit coupling, phonons and the ions' screening are left out."], "by_quantity": ["optical gap: G₀W₀ and the Bethe–Salpeter equation, for the lowest exciton, which may be dark or indirect"], "in_general": "The lowest singlet exciton's binding energy is taken off G₀W₀'s gap from r²SCAN, which copper can make 1 eV too low. Spin–orbit coupling, phonons and the ions' screening are left out. The result missed 45 measured optical gaps above 3 eV by 0.4 eV on average, against HSE06's 0.8. It was 0.3 eV too high in d⁰ and f⁰ oxides under 5 eV, probably partly because our basis is incomplete, and averaged 0.3 too low above 5 eV. The DFT code calculates the quasiparticle levels and solves the equation. Our own scripts extrapolate both in k-points and basis, subtract the binding from the gap, and use the Wannier–Mott formula for an exciton that is too wide.", "caveats": ["In our tests on seven fluorides this method lay 0.2 to 1.0 eV under the measured optical gap in six, and 1.4 eV over it in K₂SiF₆.", "No parameter was fitted to measurement, but r²SCAN is G₀W₀'s usual start here because it came nearest to measured gaps in tests, which may have included this crystal."]}, "notes": ["Optical gap by G₀W₀ and the Bethe–Salpeter equation, in the DFT code, from r²SCAN's states on its structure from r²SCAN. Spin–orbit coupling, phonons and the ions' screening are left out.", "In our tests on seven fluorides this method lay 0.2 to 1.0 eV under the measured optical gap in six, and 1.4 eV over it in K₂SiF₆."], "values": {"optical_gap_by_G₀W₀_and_the_Bethe–Salpeter_equation_in_eV": 10.69, "energy_of_the_lowest_direct_exciton_by_G₀W₀_and_the_Bethe–Salpeter_equation_in_eV": 10.71, "excess_of_the_least_direct_gap_over_the_band_gap_by_G₀W₀_before_the_exciton_in_eV": 0.02, "binding_energy_of_the_exciton_that_the_optical_gap_counts_in_eV": 1.82, "band_gap_by_G₀W₀_before_the_exciton_in_eV": 12.51, "is_found_to_have_a_dark_or_weak_lowest_exciton_with_no_bright_line_within_0.4_eV_(counted_as_no_if_its_brightness_isn't_calculated)": false}, "structure": {"origin_choice": 2, "cell": {"a": 5.158, "c": 10.728}, "sites": [["Li", "4a", 0, 0.25, 0.125], ["Y", "4b", 0, 0.25, 0.625], ["F", "16f", 0.1636, 0.0306, 0.7941]], "relaxed_in": "r²SCAN", "starting_structure": "a measured one from the Crystallography Open Database"}, "notes_on_the_results": {"notes": ["Band gap by G₀W₀: 12.51 eV, indirect, from the zone-boundary point k = (0, 0, 1) to Γ. The least direct gap is 12.53 eV, at Γ. Other k-points, in another valley or along a flat band, lie so near an edge in energy that whether the gap is direct is too close to tell. Taken at face value, the valence band is about as high at a point near k = (0.17, 0.17, 1) as at the zone-boundary point k = (0, 0, 1). Here k is in the reciprocal axes of the conventional cell.", "On r²SCAN's bands, all moved by one shift, the equation binds the lowest singlet exciton by 2.65 eV below the least direct gap, with an electronic permittivity of 2.12 in the random-phase approximation. G₀W₀ lifts that exciton's states further than the band edge, whose own exciton may overtake it. On G₀W₀'s own levels, by a run on a coarse mesh, the lower of the two is bound by about 1.82 eV, and its brightness isn't known.", "Optical gap: 10.69 eV, with a numerical error of about 0.28 eV. The binding energy is taken off the band gap, which lies a little under the least direct one."], "on_the_method": {"uncertainty_of_the_calculation": {"optical gap": "0.28 eV"}}}, "run_times": {"this_calculation": ["G₀W₀@r²SCAN quasiparticle energies with their ground state, 5 runs (12 atoms): from 60 s (2×2×2 k-mesh, 366 bands, 100 eV screening cutoff) to 5.4 min (32 k-points, 366 bands, 100 eV screening cutoff) on 4 vCPUs (AMD EPYC), summing to 13 min.", "G₀W₀@r²SCAN quasiparticle energies with their ground state (12 atoms, 2×2×2 k-mesh, 1,401 bands, 260 eV screening cutoff): 8.2 min on 16 vCPUs (AMD EPYC).", "r²SCAN single point with band energies, 3 runs (12 atoms): from 3 s (75 k-points, bands at 4 k-points) to 10 s (245 k-points, bands at 53 k-points) on 4 vCPUs (AMD EPYC), summing to 18 s.", "r²SCAN DFPT permittivity and Born charges with their ground state (12 atoms, 75 k-points): 40 s on 16 vCPUs (AMD EPYC).", "BSE@r²SCAN singlet and triplet excitons with their ground state and RPA screening, 5 runs (12 atoms): from 8 s (32 k-points, 20 valence and 8 conduction bands, 115 empty bands in the screening, 50 eV screening cutoff) to 2.4 min (32 k-points, 24 valence and 41 conduction bands, 374 empty bands in the screening, 110 eV screening cutoff) on 16 vCPUs, summing to 4.2 min.", "BSE@G₀W₀@r²SCAN singlet exciton with its quasiparticle energies and ground state (12 atoms, 4×4×4 k-mesh, 20 valence and 8 conduction bands, 324 empty bands in the screening, 100 eV screening cutoff): 4.5 min on 16 vCPUs (Intel Xeon).", "Together these used 5.6 vCPU-hours."]}}